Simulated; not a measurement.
{"formula": "Eu2Au6Al3", "space_group": "R-3c", "property": "magnetic moments under pressure", "method": {"name": "r²SCAN, from cells of slightly less and more volume with the shape and atoms relaxed, at 0 K", "program": "dft", "known_error": "In our tests of r²SCAN on three strongly magnetic metals, the net moment's fall with pressure was within 12% of the measured one in two of them, but three times too small in YFe₂, and in 29 crystals whose d ln m/d ln V was 1 or more, another meta-GGA found no magnetic order in half, and typically differed by a factor of two in the rest."}, "notes": ["The values leave out spin–orbit coupling.", "The remaining notes are on the crystal's structure and ground state.", "r²SCAN puts Eu's filled 4f levels too high, which narrows the gap of a compound of divalent Eu or closes it, and its volume can be 5% too small.", "r²SCAN can choose the wrong magnetic order in a metal."], "caution": "The crystal's structure or ground state is in some doubt; see the notes after the results.", "values": {"log_moment_slope_with_log_volume": 0.01, "hydrostatic_bulk_modulus_GPa": 98.0}, "structure": {"cell": {"a": 8.402, "c": 21.732}, "sites": [["Eu", "12c", 0, 0, 0.0894], ["Au", "36f", 0.0185, 0.3724, 0.3486], ["Al", "18e", 0.1931, 0, 0.25]], "relaxed_in": "r²SCAN", "starting_structure": "a calculated one from the Materials Project"}, "ground_state": {"method": "r²SCAN", "program": "dft", "energy_above_hull_meV_per_atom": 0, "magnetic_order": "ferromagnetic", "kind_of_order_is_decided_in_this_method": false}, "notes_on_the_results": {"notes": ["With 2% less and more volume (steps of 0.02 in ln V), and the shape and atoms relaxed, in the same magnetic order, the pressure changes by +2.06 and −1.86 GPa, which is a bulk modulus of 98.0 GPa. Each 1% of volume changes a by 0.34% and c by 0.32%.", "The integral of the spin density's size, which is 1.30 μB per atom, changes by −0.03% when squeezed and by +0.03% when stretched, so d ln m/d ln V is 0.01. The net moment changes by −0.006 and +0.006 μB per formula unit.", "The remaining notes are on the crystal's structure and ground state.", "The magnetic order is undecided, since the lowest states are too close to rank with confidence.", "Spin–orbit coupling takes the ground state's density of states at the Fermi level from 0.56 to 0.71 per eV per atom. So large a change may come from a sharp peak, and is then unreliable."]}, "run_times": {"this_property": ["r²SCAN relaxation in a fixed cell, 7 runs (22 atoms, 6×6×6 k-mesh, spin-polarised): from 26 s (1 step) to 75 s (3 steps) on 16 vCPUs, summing to 6.3 min."]}}